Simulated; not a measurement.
{"film": "amorphous Hf₂Si₂O₅N₂", "guest": "K", "method": "Plane-wave PAW DFT in our DFT code, at Γ, in fixed periodic cells with one added atom of the guest. Many starts were proposed by a learned potential, and r²SCAN found every structure here, with a cutoff of 330 eV, coarse grids and a held total spin. Energies are single points at those structures, with a free spin and the program's search for lower electronic states, in r²SCAN, r²SCAN+rVV10 and PBEsol at 570 eV, and in HSE06 and DD-PBE0 at 510 eV. (The cutoffs are smooth, and the program's warnings quote their upper ends, 10% higher.) Another method may prefer another site, spin or path than r²SCAN's. DD-PBE0 is PBE0 with 1/ε∞ of exact exchange, here 0.27. A full shell with a wide gap was tested for a magnetic state only in r²SCAN. There is no spin–orbit coupling, and no thermal or zero-point term. A cell's highest filled and lowest empty Kohn–Sham levels are given where they lie at the guest, shifted for its images, which can put them outside the gap.", "cells": "The film is modelled by 6 periodic cells, with no surface, which were chosen from 12 for a low energy, a wide gap and few dangling bonds. First the learned potential PET-MAD-S 1.6 quenched them from the melt at a median rate of about 70 K/ps, with springs to keep hot anions from pairing. r²SCAN, in an earlier build of our DFT code, then aged each by keeping whichever of over 100 local disturbances lowered it, and r²SCAN+rVV10 relaxed it to zero stress. This record uses 2 of them.", "check_against_measurements": "We found no measured energy of solution or charge level to check these against. Ten ions' bonds in silica, two silicate glasses and As₂Se₃ were a mean of 3.7% from those in X-ray absorption, and mostly too long, which missed our mark of 3%. The measured ions have compensating charges nearby, which these lack, and six are in a glass of another composition.", "known_errors": "Cells scatter by a median 0.14 eV, and in 10 trials another seed's first search moved the stablest energy by a mean of 0.15 eV (each about 6% of a typical one), and at worst by 0.65 eV. In cells four times as large, 9 energies at charge +1 moved by a mean of 0.02 eV (about 1%), 16 at +2 by 0.10 eV (2%), and 10 at higher charges by 0.25 eV (5%), and at worst by 0.53 eV. About a tenth of charged sites have a potential that is centred away from the guest, and can be further off. VASP's r²SCAN, at the same structures, differed from 21 energies of solution by a mean of 0.04 eV (1.5%). A search twice as hard found a site over 0.1 eV lower for 16 of 81 charges, and ended that much higher for 3. Real films have rarer and deeper sites, and other defects, than a few small cells do, and their density may differ.", "film_alone": {"atoms_in_a_cell": {"Hf": 20, "N": 20, "O": 50, "Si": 20}, "density_g_per_cm3": 6.31, "r²SCAN_permittivity_at_Γ_as_a_median_of_three_cells": {"static": 11.9, "optical": 3.76}, "gap_at_Γ_eV": {"r²SCAN": 3.48, "r²SCAN+rVV10": 3.44, "PBEsol": 3.03, "HSE06": 4.38, "DD-PBE0": 5.3}}, "definitions": "An energy of solution is that of moving one atom from its own crystal (bcc K, relaxed in each semilocal method on a dense mesh), or from the vacuum, to the lowest site found in a cell. Any electrons go to or from the middle of that method's gap. A real contact sets another Fermi level, and each eV higher adds the charge × 1 eV, so a negative energy needn't mean that the metal dissolves. A charge is the whole cell's, and needn't be the guest's oxidation state. Its images are corrected by Kumagai and Oba's scheme. Charges from 0 to +1 were tried. A learned potential relaxed over 100 starts in a cell, in its voids and its bonds, and at each charge r²SCAN relaxed the lowest few and some others. In cell 2 r²SCAN also started from low sites found there for Rb. The guest replaces no atom, so a slow reaction with the film could end lower. A charge has values only if r²SCAN leaves no loose electron, hole or spin in the film in at least half of the cells, though the film's own bonds may take up or give a pair of electrons. A level under 0 or over the gap lies in a band. Two of the film's atoms count as bonded up to 0.33 Å over their covalent radii's sum, unless both are Si, Ge, B or P and they share two or more N, O or C neighbours. A bond is listed as broken or made only if their distance also changes by over 0.5 Å, and a metal's contacts with metals, Si or Ge aren't listed.", "stablest_charge_at_mid-gap": {"r²SCAN": "+1", "r²SCAN+rVV10": "+1", "PBEsol": "+1", "HSE06": "+1", "DD-PBE0": "+1"}, "its_mean_energy_of_solution_eV": {"from_its_crystal": {"r²SCAN": -1.81, "r²SCAN+rVV10": -2.08, "PBEsol": -1.7}, "from_the_free_atom": {"r²SCAN": -2.66, "r²SCAN+rVV10": -3.0, "PBEsol": -2.63, "HSE06": -2.47, "DD-PBE0": -2.51}}, "references'_moments_μB": {"the_free_atom": 1.0}, "methods_agree_on": {"the_sign_from_its_crystal": true, "the_sign_from_the_free_atom": true}, "by_charge": {"+1": {"mean_from_its_crystal_eV": {"r²SCAN": -1.81, "r²SCAN+rVV10": -2.08, "PBEsol": -1.7}, "mean_from_the_free_atom_eV": {"r²SCAN": -2.66, "r²SCAN+rVV10": -3.0, "PBEsol": -2.63, "HSE06": -2.47, "DD-PBE0": -2.51}, "r²SCAN_lowest_sites": {"cell 1": {"from_its_crystal_eV": -1.24, "charge_correction_in_that_eV": 0.18, "film's_bonds_changed": "none", "neighbours_Å": "O 2.44, O 2.49, O 2.58, N 2.67, O 2.70, O 2.78, O 2.95, O 3.26", "guest's_Bader_charge_e": 0.83, "cell's_moment_μB": 0, "atoms_within_3.6_Å_of_the_guest_xyz": "O 0.72 -0.39 2.30; O -2.27 0.09 -1.01; O -0.12 1.27 -2.24; N 2.22 -0.54 -1.37; O -0.30 -2.07 -1.71; O -1.34 -2.20 1.03; O 1.71 2.01 1.32; Si 1.96 0.64 2.17; Si -1.71 1.06 -2.24; O -1.93 0.19 2.62; Hf -0.81 -1.54 2.90; N 3.14 -0.15 1.26; Si 3.42 0.08 -0.39; Hf 1.93 0.94 -2.73; O -1.18 3.18 1.15"}, "cell 2": {"from_its_crystal_eV": -2.38, "charge_correction_in_that_eV": 0.25, "film's_bonds_changed": {"broken": {"Hf–O": 1, "Si–O": 1}, "made": {"Hf–O": 2, "Si–O": 1}}, "neighbours_Å": "O 2.85, O 2.92, O 2.98, O 3.06, N 3.22", "guest's_Bader_charge_e": 0.9, "cell's_moment_μB": 0, "atoms_within_3.6_Å_of_the_guest_xyz": "O 2.46 1.21 -0.75; O 0.05 -2.03 2.11; O -1.01 -2.44 -1.38; O 0.68 1.66 -2.48; N -1.87 0.94 -2.45; N 1.33 -3.26 -0.06; O -2.42 -1.97 1.64; Si -0.45 0.99 -3.39"}}}}, "charges_with_no_value": {"0": "In r²SCAN an electron lies in the film, away from the guest, in most or all of the cells."}, "run_times": ["the guest's starting places, by geometry alone, 2 runs: 8 to 10 s each on 4 vCPUs (AMD EPYC 9755).", "relaxations with a learned potential, and not DFT, 8 runs (111 atoms): 5 to 37 s each on one shared H100.", "relaxations at each charge, in r²SCAN at the searches' cutoff, in our DFT code, 2 runs (111 atoms): 38 s each on one H100.", "single points in r²SCAN, then r²SCAN+rVV10, then PBEsol, with the search for lower states, in our DFT code, 4 runs (110 to 111 atoms): 100 to 221 s each on 8 vCPUs (AMD EPYC, AMD EPYC 9755).", "single points in HSE06, then DD-PBE0, with the search for lower states, in our DFT code, 2 runs (110 atoms): 17 to 23 s each on one H200.", "relaxations of the film with the guest taken out, in r²SCAN at the searches' cutoff, in our DFT code, 2 runs (110 atoms): 70 to 100 s each on 4 vCPUs (AMD EPYC 9755).", "single points in HSE06, then DD-PBE0, with the search for lower states, in our DFT code, 2 runs (111 atoms): 17 to 25 s each on one H100.", "relaxations at each charge, in r²SCAN at the searches' cutoff, in our DFT code, 2 runs (111 atoms): 2 to 107 s each on 4 vCPUs (AMD EPYC, AMD EPYC 9755).", "the free atom in r²SCAN, in our DFT code (1 atoms): 40 s on 8 vCPUs (AMD EPYC).", "the free atom in r²SCAN+rVV10, in our DFT code (1 atoms): 37 s on 8 vCPUs (AMD EPYC).", "the free atom in PBEsol, in our DFT code (1 atoms): 19 s on 8 vCPUs (AMD EPYC).", "the free atom in HSE06, in our DFT code (1 atoms): 25 s on 8 vCPUs (AMD EPYC).", "the free atom in DD-PBE0, in our DFT code (1 atoms): 41 s on 8 vCPUs (AMD EPYC).", "the guest's own crystal, relaxed in r²SCAN, in our DFT code (1 atoms): 12 s on 8 vCPUs (AMD EPYC).", "the guest's own crystal, relaxed in r²SCAN+rVV10, in our DFT code (1 atoms): 15 s on 8 vCPUs (AMD EPYC).", "the guest's own crystal, relaxed in PBEsol, in our DFT code (1 atoms): 11 s on 8 vCPUs (AMD EPYC)."]}